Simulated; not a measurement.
{"formula": "Y2AgAl", "space_group": "P4/mmm", "property": "Bader charges", "method": {"name": "r²SCAN, with Bader's analysis of the density", "program": "our DFT code", "known_error": "In our tests on over 100 crystals, our DFT code's and VASP's mean charges of an element differed by 0.01 e in the median, and by about 0.3 e at most, in perchlorates, where our DFT code's match a calculation with all the electrons."}, "notes": ["A Bader charge is not an oxidation state: in a salt it's usually smaller, and in an alloy it also counts how the atoms share the space.", "Our own script averages the atoms' charges, and gives any maximum of the density on a bond between two like atoms of a non-metal or metalloid to those atoms.", "Electrons between the atoms, as in an electride, count as an atom's unless the density has a maximum there."], "caution": "The crystal's structure or ground state is in some doubt; see the notes after the results.", "values": {"mean_charges_e": {"Y": 1.51, "Ag": -1.5, "Al": -1.53}, "mean_basin_volumes_Å3": {"Y": 17.5, "Ag": 29.9, "Al": 31.2}}, "structure": {"cell": {"a": 5.162, "c": 3.604}, "sites": [["Y", "2e", 0, 0.5, 0.5], ["Ag", "1a", 0, 0, 0], ["Al", "1c", 0.5, 0.5, 0]], "relaxed_in": "r²SCAN", "starting_structure": "a calculated one from the Alexandria database"}, "ground_state": {"method": "r²SCAN", "program": "our DFT code", "energy_above_hull_meV_per_atom": 25, "magnetic_order": "none"}, "notes_on_the_results": {"notes": ["The remaining notes are on the crystal's structure and ground state.", "Another structure of this formula, one from Alexandria in space group P4/mmm too but with its atoms arranged differently, lies 15 meV per atom below the crystal."]}, "run_times": {"this_property": ["Our DFT code, r²SCAN single point with Bader charges (4 atoms, 2,106 k-points): 27 s on 4 vCPUs (Intel Xeon)."]}}